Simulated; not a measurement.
{"formula": "KBaYB6O12", "space_group": "R3", "property": "spin–orbit splittings at the band edges", "method": {"name": "r²SCAN with spin–orbit coupling", "program": "dft", "known_error": "In our tests on 11 semiconductors with no atom heavier than tellurium, r²SCAN's split-off energies were typically 5% under the measured ones (in Carrier and Wei, arXiv:cond-mat/0403409), while its gaps are usually too narrow, and its spin splittings have had only one test against measurement (Sakano et al., arXiv:1205.3005)."}, "notes": ["The bands, and so the gap, were made self-consistent with spin–orbit coupling, with no atom moved.", "Coordinates of k are in the reciprocal axes of the conventional cell.", "The remaining notes are on the crystal's structure and ground state.", "The gap in r²SCAN is typically 20 to 30% too narrow, by our tests."], "values": {"r²SCAN_gap_without_the_coupling_eV": 5.92, "r²SCAN_gap_with_the_coupling_eV": 5.91, "valence_top_at": "near k = (0.53, −0.43, 0.25)", "conduction_bottom_at": "Γ", "valence_spin_splitting_meV": 8, "conduction_spin_splitting_meV": 0, "conduction_spin_splitting_coefficient_α_eV_Å": "under 0.05"}, "structure": {"cell": {"a": 7.197, "c": 17.538}, "sites": [["K", "3a", 0, 0, -0.0031], ["Ba", "3a", 0, 0, 0.4191], ["Y", "3a", 0, 0, 0.2084], ["B", "9b", 0.0445, 0.2159, 0.7957], ["B", "9b", 0.1689, 0.7205, 0.2936], ["O", "9b", 0.0139, 0.7695, 0.2931], ["O", "9b", 0.0525, 0.2122, 0.6269], ["O", "9b", 0.0799, 0.4149, 0.798], ["O", "9b", 0.1667, 0.7095, 0.4613]], "relaxed_in": "r²SCAN", "starting_structure": "a calculated one from the Materials Project"}, "ground_state": {"method": "r²SCAN", "program": "dft", "energy_above_hull_meV_per_atom": 17, "magnetic_order": "none"}, "notes_on_the_results": {"notes": ["Without the coupling, neither edge is a threefold level that lies clear of the other bands, so no split-off energy is given.", "Spins at the valence edge: the band's two branches lie 8.5 meV apart. The edge is a valley away from the k-points at which time reversal makes them meet, so it has no linear coefficient.", "Spins at the conduction edge: the band's two branches lie within 1 meV of each other. Near Γ they have no splitting that is linear in k, or one with a coefficient under 0.05 eV Å. The fit gives about 0.019, which is too small to be resolved here."]}, "run_times": {"this_property": ["r²SCAN+SOC single point with band energies (21 atoms, 50 k-points, with a search for the band edges over many further k-points): 84 s on 16 vCPUs (Intel Xeon)."]}}